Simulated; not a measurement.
{"formula": "Rb2Na3ReO6", "space_group": "C2/m", "property": "point defect", "of": {"defect": "interstitial Re"}, "method": {"name": "r²SCAN supercell at one k-point, searched from several starting structures in PBEsol, corrected for its size, and set against HSE06's band edges", "program": "VASP 6.6.1, with our DFT code for the band edges and the permittivity, and pydefect 0.10.1 for the correction"}, "notes": ["Charges from +5 to −1 were calculated, in a supercell of 48 atoms whose images lie 9.6 Å apart. There, at one mean-value k-point, away from Γ, VASP relaxed 18 defect structures with PBEsol, and then, with r²SCAN, the best at each charge that the defect held. A relaxation stops, often at its first step in the second functional, once it is predicted to gain under 4 meV more in the first or 8 meV in the second, and that gain is counted. One that runs out of steps may have up to 50 meV left. The size correction (after Kumagai and Oba) uses a static permittivity of 10.0 to 17.6 by axis.", "The band edges are HSE06's, by our DFT code, 3.5 eV apart. Aligned by the mean electrostatic potential, HSE06's valence-band top lies 0.73 eV below r²SCAN's, and its conduction-band bottom 0.31 eV above r²SCAN's, whose gap is 2.50 eV with the supercell's settings. These values leave out spin–orbit coupling, which narrows the ground state's gap by 0.05 eV. Unless it is said below, a deep level stays put while those edges move, so its depth changes by that edge's shift.", "Each charge's spin was chosen at a k-point that splits degenerate levels, and in PBEsol unless another came close there, so a higher one may be the true one. Only its likeliest places were calculated, so a lower one may have been missed. Only the nearest neighbours are listed, so longer bonds may be left out.", "The remaining notes are on the crystal's structure and ground state.", "The gap in r²SCAN is typically 20 to 30% too narrow, by our tests."], "caution": "Some of these results are doubtful; see the notes after them.", "values": {"stable_charges": null, "transition_levels": null}, "structure": {"cell": {"a": 5.78, "b": 10.392, "c": 6.466, "beta": 115.15}, "sites": [["Rb", "4g", 0, 0.3251, 0], ["Na", "2a", 0, 0, 0], ["Na", "4h", 0, 0.1659, 0.5], ["Re", "2d", 0, 0.5, 0.5], ["O", "4i", 0.3033, 0, 0.6673], ["O", "8j", 0.2179, 0.371, 0.6952]], "relaxed_in": "r²SCAN", "starting_structure": "a calculated one from the Open Quantum Materials Database"}, "ground_state": {"method": "r²SCAN", "program": "our DFT code", "energy_above_hull_meV_per_atom": 43, "magnetic_order": "none"}, "notes_on_the_results": {"notes": ["The defect's levels aren't settled, since at a charge of +5, +3 and −1 the whole cell rearranged. Started from the same rearrangement, the perfect supercell gains nothing that matters in PBEsol, so the rearrangement is the defect's own, and reaches too far for this cell.", "The study goes on without counting those runs of the defect, so none of the numbers below is settled. That leaves no calculated state at a charge of +5 and −1, though one there may be stable. It may lie far lower, so any formation energy below may be far too high, and any charge beyond those that were calculated is a guess. As the Fermi level rises through the gap, the defect's charge goes from +4 to +2, then +1, then 0. (+4/+2) lies 2.22 eV above the valence-band top and 1.32 eV below the conduction-band bottom. It takes more than one electron at once (negative U), and there the charge +3 lies 0.39 eV higher. (+2/+1) isn't settled: at a charge of +1, a further electron may well be held like the one before it, but this method can't show by how much. (+1/0) isn't settled: at a charge of +1, a further electron may well be held like the one before it, but this method can't show by how much. The charge of 0 may not be stable at all, since the state at a charge of +1 may lie lower. At a charge of 0 the electron has a wide orbital made of the band's own states, so that electron's energy is counted from the conduction-band bottom, and moves with it from r²SCAN to HSE06.", "At a charge of +2, with one unpaired electron and 70% of the atoms' spin on two Re, it has 4 O at 1.80 to 2.11 Å, and one Na atom has moved 1.2 Å away from it. At a charge of +4, with one unpaired electron and 63% of the atoms' spin on one Re, it has 4 O at 1.75 to 2.01 Å, and one Na atom has moved 1.4 Å away from it. At a charge of 0, with one unpaired electron and 49% of the atoms' spin on one Re, it has 4 O at 1.80 to 2.10 Å, and one Na atom has moved 0.9 Å away from it.", "Formation energy, not settled: 1.92 eV with the Fermi level in mid-gap (−5.16 eV at the valence-band top and 6.07 eV at the conduction-band bottom), under the conditions of growth that favour the defect most, with a chemical potential, counted from the element at 0 K, of −1.10 eV for Re, in equilibrium with solid Na₅ReO₆ from the Materials Project, solid Rb₅ReO₆ (structure by analogy), solid Rb₃ReO₄ (structure by analogy) and solid Na₂O from the Materials Project. Under the conditions that favour it least, it costs 7.81 eV more. Where the energy is below zero, the defect would form until it had moved the Fermi level. These energies put the crystal 43 meV per atom above its competing phases of other formulas, so it is taken as level with them, which narrows the chemical potentials' range or fixes them.", "At a charge of +2 the defect can capture a hole from the valence-band top, which frees 1.83 eV. Its luminescence isn't settled, since its levels aren't, so these numbers are only for information. The atoms then move, by 3.3 amu^½ Å in mass-weighted distance, and give 0.74 eV to phonons, so the emission peaks at 1.09 eV. Of that relaxation, 0.24 eV is the correction for the cell's size, mostly for the ions' polarisation beyond it. The motion and its forces are only those within the cell. By the forces that set off that motion, the phonons' mean energy is 57 meV, and so the Huang–Rhys factor is 13. That makes the band 0.48 eV wide at half its height in the cold, and 0.54 eV at 300 K. The two states' parabolas cross 0.40 eV up, which is the classical barrier to capture without light. Any error in HSE06's gap passes into these energies. This capture is at the level (+3/+2), 1.83 eV above the valence-band top and 1.71 eV below the conduction-band bottom. That isn't among the levels above, since the state at a charge of +3 misses being stable by 0.39 eV where it comes nearest. In that state, it has 4 O at 1.78 to 1.98 Å, and one Na atom has moved 1.2 Å away from it.", "At a charge of +5, +3, +1 and −1 at least one starting structure didn't settle, or rearranged the whole cell, and is left out. Where Re has a partly filled d or f shell, its levels are less sure, since r²SCAN misplaces such a shell. Not every starting structure settled in the search for a distortion that traps an electron at a charge of +1, so a lower state at a charge of 0 may have been missed.", "These further numbers aren't settled. States at a charge of +5 and +3 aren't counted, since the whole cell rearranged. If they are counted, then by r²SCAN's own states, at +5, +4, +3, +2, +1 and 0, (+5/+3) lies 1.34 eV above the valence-band top, and (+2/+1) lies 0.03 eV inside the conduction band. The formation energy in mid-gap is then 0.17 eV, under the conditions of growth that favour the defect most."], "on_the_method": {"known_error": "This sort of defect wasn't checked systematically, but donors' levels deeper than 0.1 eV were 0.4 eV from measured ones on average, and anion vacancies' 0.6 eV; formation energies were 0.5 eV off for Schottky and Frenkel pairs, nearly all in halides, and a like calculation of neutral oxygen vacancies was 0.8 eV off."}}, "run_times": {"this_property": ["Our DFT code, r²SCAN single point (12 atoms, 4×4×4 k-mesh): 11 s on 4 vCPUs (Intel Xeon).", "Our DFT code, HSE06 single point (12 atoms, 4×4×4 k-mesh): 22 s on 16 vCPUs (AMD EPYC).", "Our DFT code, r²SCAN single point with band energies (12 atoms, 5×5×5 k-mesh, bands at 4 k-points): 13 s on 4 vCPUs (Intel Xeon).", "Our DFT code, r²SCAN DFPT Γ-point phonons, permittivity and Born charges with their ground state (12 atoms, 100 k-points, further k-points of its own for the field's response): 41 s on 16 vCPUs (Intel Xeon).", "pydefect, finite-size charge corrections, 24 runs: 2 to 3 s each on 4 vCPUs, summing to 53 s.", "Its runs, timed or not, include those on the perfect crystal, and any on an element, but not those behind its hull of competing phases."]}}